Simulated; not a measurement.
{"formula": "Sr2ZrIrO6", "space_group": "P2_1/c", "property": "relaxed structure and formation energy", "method": {"name": "r²SCAN", "program": "Our DFT code, and our DFT code for spin–orbit coupling, in r²SCAN's locally collinear form", "known_error": "On oxides and halides in our tests, it missed measured formation enthalpies by 0.07 eV per atom and volumes by 1% on average. Its competing phases and elements may have used one too. Put on one zero, their energies agreed within 0.13 meV per atom in nine of ten, but about one magnetic run in fifty ended in another state."}, "notes": ["A learned potential took the relaxation's first steps, and DFT finished it. No distortion of lower symmetry was looked for, except any that an order of spins or orbitals brings, so the crystal may be unstable against one.", "The values with spin–orbit coupling rest on a further run, with no atom moved and the spins started along c. All the others leave it out. In our tests on six compounds, our DFT code and VASP differed by 0.01 eV per atom on average in the coupling's effect on the formation energy.", "The hull is built from a list of measured and predicted phases of these elements, in the same method. Most of those were relaxed by a learned potential and then loosely by DFT, which in a few left the potential's cell as it was.", "In our tests the cohesive energies of 22 transition metals missed by 0.4 eV per atom on average, and a compound carries its elements' errors in proportion.", "The states at the Fermi level are averaged over about 0.1 eV.", "A label such as O1 counts that element's sites, in the structure's order.", "Our list of phases has no other structure of this formula, so none was compared.", "Its two gaps alone don't show whether spin–orbit coupling has inverted the bands.", "Without a U, r²SCAN can turn an insulating oxide or halide with moments into a metal.", "The magnetic orders were compared without spin–orbit coupling, which is strong on Ir, and can change which is lowest.", "r²SCAN can give a metal moments that are too large, or that the real one lacks, and can choose the wrong order."], "structure": {"cell": {"a": 5.71, "b": 5.683, "c": 9.857, "beta": 125.31}, "sites": [["Sr", "4e", 0.2541, 0.0166, 0.751], ["Zr", "2a", 0, 0, 0], ["Ir", "2d", 0.5, 0, 0.5], ["O", "4e", 0.2026, 0.0052, 0.2547], ["O", "4e", 0.2588, 0.7226, 0.027], ["O", "4e", 0.3046, 0.2316, 0.0271]], "relaxed_in": "r²SCAN", "before_relaxation": {"source": "a guess, made by putting other elements into another crystal's structure, and relaxing or resizing it with learned potentials", "space_group": "P2_1/c", "cell": {"a": 5.705, "b": 5.701, "c": 9.864, "beta": 125.2}, "sites": [["Sr", "4e", 0.2532, 0.0124, 0.7505], ["Zr", "2a", 0, 0, 0], ["Ir", "2d", 0.5, 0, 0.5], ["O", "4e", 0.2048, 0.0045, 0.2545], ["O", "4e", 0.2586, 0.7241, 0.0255], ["O", "4e", 0.3014, 0.2336, 0.0257]]}}, "values": {"formation_energy_eV_per_atom": -2.723, "energy_above_hull_meV_per_atom": 0, "cohesive_energy_eV_per_atom": 6.07, "band_gap_eV": 0.0, "states_at_fermi_level_per_eV_per_atom": 0.36, "unenhanced_sommerfeld_coefficient_mJ_per_K2_per_mol_of_atoms": 0.85, "density_g_per_cm3": 7.06, "volume_Å3_per_atom": 13.05, "magnetic_order": "ferromagnetic", "kind_of_order_is_decided_in_this_method": true, "net_moment_μB_per_formula_unit": 1.0, "formation_energy_with_spin_orbit_eV_per_atom": -2.745, "band_gap_with_spin_orbit_eV": 0.09, "dimensions_of_bonding": 3, "is_polar": false, "nearest_neighbours_Å": {"Ir–O": 2.0, "Zr–O": 2.07, "Sr–O": 2.58}, "neighbours": {"Sr": "12 O at 2.58 to 3.19 Å [distorted SrO₁₂ cuboctahedron]", "Zr": "6 O at 2.07 Å [ZrO₆ octahedron]", "Ir": "6 O at 2.00 Å [IrO₆ octahedron]", "O1": "1 Ir at 2.00 Å, 1 Zr at 2.07 Å (Ir–O–Zr 163°) and 4 Sr at 2.58 to 3.14 Å", "O2": "1 Ir at 2.00 Å, 1 Zr at 2.07 Å (Ir–O–Zr 164°) and 4 Sr at 2.61 to 3.18 Å", "O3": "1 Ir at 2.00 Å, 1 Zr at 2.07 Å (Ir–O–Zr 164°) and 4 Sr (3 at 2.60 to 2.84 and 1 at 3.19 Å)"}, "shortest_distances_of_other_pairs_Å": {"Sr–Ir": 3.4, "Sr–Zr": 3.41}, "lowest_mixture_of_other_formulas": [{"formula": "SrIrO3", "space_group": "Cmcm", "share_of_atoms": 0.5, "formation_energy_eV_per_atom": -1.845, "structure_is_by_analogy": true}, {"formula": "SrZrO3", "space_group": "Pnma", "share_of_atoms": 0.5, "formation_energy_eV_per_atom": -3.592, "structure_is_from": "the Materials Project"}], "energy_above_that_mixture_meV_per_atom": -5}, "notes_on_the_results": {"notes": ["Through its 12 O, Sr shares faces with 6 Sr, 4 Zr and 4 Ir, and corners with 12 Sr. Through its 6 O, Zr shares faces with 8 Sr, and corners with 6 Ir. Through its 6 O, Ir shares faces with 8 Sr, and corners with 6 Zr.", "The formation energy is relative to fcc Sr (ferromagnetic in r²SCAN, unlike the real metal; the moments lower that metal by about 8 meV per Sr atom), ω-Zr (lower in r²SCAN than its usual form), fcc Ir and O₂ molecules.", "The relaxed crystal is itself among the listed phases, one built by analogy with a form of Sr₂LuIrO₆.", "Spin–orbit coupling takes its largest spin moment from 0.46 to 0.12 μB.", "The run with the coupling has a gap of 0.09 eV, and the ground state has none without it, where one under 0.05 eV counts as none. The run with the coupling was started afresh, and also from larger moments. The starts ended within 0.1 meV per atom of each other, and the first is given. With the coupling, single spins ended up to 81° from their starting order and axis, so its changes include that.", "With spin–orbit coupling, Ir's spin density can point many ways within each atom, and r²SCAN has no unique form for that. The run with it takes the locally collinear form, which follows the spin's direction at each point. The gap and Ir's spin can depend strongly on that choice, and on the code. The projected form, which is our DFT code's default and takes only the spin along one axis, tends to give narrower gaps, and the multicollinear form wider ones. None is known to be the most accurate. We haven't tested this form's energies or densities of states against another code."]}, "run_times": {"relaxation_and_ground_state": ["The learned potential PET-MAD, first guess at the structure, which DFT may not use (20 atoms): 11 s on 4 vCPUs (AMD EPYC).", "Our DFT code, r²SCAN single point, 2 runs (20 atoms): 20 s (96 k-points, light settings) and 35 s (36 k-points, spin-polarised) on 4 vCPUs (AMD EPYC).", "Our DFT code, r²SCAN single point, 23 runs (spin-polarised): from 8 s (20 atoms, 96 k-points, light settings) to 2.3 min (40 atoms, 192 k-points) on 16 vCPUs, summing to 20 min.", "Our DFT code, r²SCAN relaxation, 7 runs (spin-polarised): from 57 s (20 atoms, 150 k-points, 9 steps) to 5.2 min (40 atoms, 80 k-points, 8 steps) on 16 vCPUs (AMD EPYC), summing to 18 min.", "Our DFT code, r²SCAN single point with band energies, 2 runs (20 atoms, 384 k-points, spin-polarised): 51 s (bands at 25 k-points) and 66 s (bands at 226 k-points) on 16 vCPUs (AMD EPYC).", "Our DFT code, r²SCAN single point (20 atoms, 80 k-points, with the density of states on a finer mesh, spin-polarised): 51 s on 16 vCPUs (Intel Xeon).", "Our DFT code, r²SCAN+SOC single point, 2 runs (20 atoms, 80 k-points, with the density of states on a finer mesh): 3.0 to 3.9 min each on 16 vCPUs (Intel Xeon).", "Our DFT code, r²SCAN+SOC single point with band energies (20 atoms, 80 k-points, bands at 18 k-points, with a search for the band edges over many further k-points): 2.4 min on 16 vCPUs (Intel Xeon).", "Together these used 13 vCPU-hours."]}}